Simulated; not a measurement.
{"formula": "NaTe3", "space_group": "P-3c1", "property": "band gap", "method": {"name": "HSE06, without phonons or spin–orbit coupling, but for the values that name the coupling", "program": "dft", "known_error": "In our tests on 27 semiconductors to which it gave under 1 eV, HSE06 missed the measured gap by 0.2 eV on average."}, "notes": ["HSE06's band edges were sought on its k-mesh, at points where the ground state's bands lie at or near their edges, and where its own levels pointed to a narrower gap. So a place that symmetry doesn't fix is usually taken from those bands, and is only rough.", "The change that spin–orbit coupling makes to the gap is from HSE06 made self-consistent with it.", "Coordinates of k are in the reciprocal axes of the conventional cell."], "caution": "The crystal's structure or ground state is in some doubt; see the notes after the results.", "structure": {"cell": {"a": 8.992, "c": 21.925}, "sites": [["Na", "4c", 0, 0, 0.1237], ["Na", "4d", "1/3", "2/3", 0.0408], ["Na", "4d", "1/3", "2/3", 0.2922], ["Te", "12g", 0.0071, 0.4819, 0.3779], ["Te", "12g", 0.1345, 0.3364, 0.2069], ["Te", "12g", 0.16, 0.3299, 0.4593]], "relaxed_in": "r²SCAN+rVV10", "starting_structure": "a calculated one from the Materials Project"}, "values": {"band_gap_eV": 0.95, "gap_type": "indirect, but nearly direct", "valence_top_at": "M", "conduction_bottom_at": "near k = (0.17, 0, 0.12)", "least_direct_gap_eV": 0.97, "least_direct_gap_at": "near k = (0.18, 0, 0.08)", "band_gap_with_spin_orbit_eV": 0.91, "least_direct_gap_with_spin_orbit_eV": 0.93}, "ground_state": {"method": "r²SCAN+rVV10", "program": "dft", "energy_above_hull_meV_per_atom": 6, "band_gap_eV": 0.64, "band_gap_with_spin_orbit_eV": 0.62, "magnetic_order": "none"}, "notes_on_the_results": {"notes": ["At their nearest, the two edges' k-points lie 0.27 Å⁻¹ apart.", "The remaining notes are on the crystal's structure and ground state.", "The crystal lies 6 meV per atom above another structure of this formula, one from the Materials Project in space group P-3c1, which starts out like this one and relaxes to a lower minimum.", "The lower structure of this formula is probably the crystal itself, calculated on other k-points, so the energy above the hull may be only their error."]}, "run_times": {"this_property": ["HSE06 single point with band energies, 2 runs (48 atoms, 4 k-points, bands at 2 k-points): 52 s each on 32 vCPUs (AMD EPYC).", "HSE06+SOC single point with band energies (48 atoms, 4 k-points, bands at 2 k-points): 8.6 min on 32 vCPUs (AMD EPYC).", "Together these used 5.5 vCPU-hours."]}}